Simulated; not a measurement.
{"material": "amorphous SiO₂/largely crystalline HfO₂ with an oxide layer of 75% Zr and 25% Sn", "family": "dipole layers between amorphous silica and largely crystalline hafnia", "design": {"dopant": "Zr", "codopant": "Sn", "share": 25}, "added_cations_1e14_per_cm2": {"Sn": 1.81, "Zr": 5.44}, "method": "Learned potentials made this structure. NEP89 quenched the two films, and PET-MAD relaxed them, and then, with every mass set to 25 u, melted the middle of the stack at 5000 K, held it at 3200 K for 4.5 ps, cooled it to 1400 K in 9 ps and then to 100 K, and relaxed it. r²SCAN at 500 eV (PAW, Γ point, dipole correction) then relaxed it for up to 12 steps, towards 0.12 eV/Å. Atoms tagged 0 stayed where the potentials put them, and those tagged 2 moved as one body. The undoped stacks' and crystalline oxides' values were calculated beforehand in the DFT code, with the same PAW files. A threshold shift is the vacuum step of a blank, which is the same stack with a layer of HfO₂, less this stack's.", "check_against_measurements": "This method missed its check: for six elements, differences between mean shifts were 0.32 V off, where 0.25 was allowed and predicting no change gives 0.44. That supports a large change's direction, and not its size. The other quantities are unchecked. No measured shift was compared for Sn. No measured shift was compared for Zr.", "limits": "There is no silicon channel, gate metal or fixed charge, and the layer was put at the interface by hand. The potentials have no explicit long-range electrostatics. PET-MAD's energies favour large dipoles more than r²SCAN's do, so it probably exaggerates differences between layers. The slab's free faces can set its gap. The melt's height is fixed by an assumed volume for each oxide, which the added thickness mostly repeats.", "note": "This is one small glass. Its step scatters from glass to glass by 0.6 to 1.2 V, depending on the layer, so only the mean of many is a prediction. A state's shares are as the DFT code divides it among the atoms, and another division would give other shares.", "zero_of_the_shifts": "The blank only adds HfO₂ to HfO₂, which should shift nothing, yet its vacuum step lies 0.26 ± 0.05 V from that of the stack with no layer, for an unknown cause. So the zero of these shifts is unsure by about that much, and those from the blank were mostly more negative than the measured ones. This layer's mean shift is negative from the blank and positive from the stack with no layer, so the calculation doesn't show which way it moves a threshold.", "threshold_shift_of_all_cells_V": {"mean": -0.15, "standard_error": 0.069, "cells": 124, "mean_from_the_stack_with_no_layer": 0.107}, "r2SCAN": {"vacuum_step_hafnia_less_silica_eV": -0.963, "slab_gap_eV": 3.49, "highest_filled_state_shares": {"Si": 0.0, "O": 0.95, "Hf": 0.01, "Zr": 0.03, "Sn": 0.0}, "lowest_empty_state_shares": {"Si": 0.01, "O": 0.56, "Hf": 0.06, "Zr": 0.02, "Sn": 0.35}, "threshold_shift_V": -0.832, "largest_force_left_eV_per_angstrom": 0.081, "dopants": {"Sn": {"effective_coordination_number": 4.34, "oxygen_bond_angstrom": 1.989, "share_of_its_oxygens_on_Si": 0.0, "share_of_its_oxygens_on_Hf": 0.75}, "Zr": {"effective_coordination_number": 5.35, "oxygen_bond_angstrom": 2.088, "share_of_its_oxygens_on_Si": 0.0, "share_of_its_oxygens_on_Hf": 0.81}}, "Si_O_Si_bridges": 48, "oxygens_on_one_Si": 0, "O_O_bonds": 0}, "structure_from_the_learned_potentials": {"cell_angstrom": [10.5, 10.5, 29.0], "elements": "Si O O Si O O Si O O O O O O O O O O O Si Si O Si O O O O Si Si O O Si O O Si Si O Si O Si Si O O O O Si Si O O O O O O O Si Si O O O Si Si Si O O Si O O O Si O O O Si O O O O Hf O O O O Hf O O O O Hf O O O O O O Hf O Hf O O Hf O O O O Hf Hf Hf Hf Hf O Hf Hf Hf Hf O Hf Hf Hf O Hf O O O O Hf O Hf O O O O O O O O O O Hf O O Hf O Hf O O O Zr Zr O O Sn O O O O Sn O O Zr O O O Zr O O O Zr Zr O", "tags": "001001101000110110010000100110111011001001111000011011011100100101110101111211211112112222121222212212221121211121221122111221112212122211222112111111111111111111111111", "positions_angstrom": [[9.808, 4.388, 5.9], [6.827, 3.411, 7.694], [9.701, 6.699, 11.873], [0.954, 9.727, 6.347], [6.502, 7.398, 5.351], [4.882, 6.736, 9.786], [3.002, 4.514, 9.066], [2.878, 5.903, 8.256], [8.6, 7.69, 9.673], [0.759, 0.532, 5.362], [5.803, 4.938, 5.903], [9.678, 7.114, 7.355], [5.314, 5.602, 12.12], [6.071, 2.972, 12.091], [9.866, 4.404, 7.514], [3.036, 8.362, 9.097], [9.646, 1.325, 11.876], [4.779, 7.23, 7.188], [6.358, 0.833, 6.335], [8.654, 0.284, 11.078], [8.28, 4.0, 5.506], [10.03, 7.358, 5.792], [0.396, 3.266, 5.407], [7.738, 0.859, 7.234], [6.332, 4.494, 9.986], [0.888, 8.255, 5.666], [6.811, 3.658, 6.097], [9.693, 7.974, 10.862], [2.422, 9.912, 11.157], [4.859, 0.7, 7.051], [10.469, 4.027, 8.925], [3.066, 7.321, 11.538], [8.366, 0.197, 14.699], [3.263, 0.778, 7.486], [5.822, 3.391, 8.928], [3.27, 4.84, 10.646], [3.914, 7.117, 8.531], [10.159, 9.804, 7.369], [5.859, 1.612, 11.212], [6.037, 6.415, 6.546], [4.265, 3.652, 8.512], [10.344, 3.956, 12.055], [5.956, 1.945, 9.627], [1.572, 3.834, 8.872], [4.138, 6.15, 11.122], [0.844, 1.93, 6.212], [7.196, 6.24, 7.705], [6.655, 10.052, 5.354], [10.175, 5.834, 5.225], [1.7, 1.949, 11.237], [9.856, 5.243, 9.824], [2.39, 1.992, 6.775], [0.716, 8.149, 10.346], [2.885, 0.902, 10.72], [7.415, 8.677, 5.748], [9.12, 9.306, 11.627], [10.036, 2.747, 9.819], [3.099, 0.972, 9.104], [9.21, 0.554, 7.881], [8.287, 7.394, 8.123], [0.148, 2.462, 11.301], [6.299, 2.237, 5.49], [8.869, 8.301, 5.104], [2.3, 8.417, 10.564], [10.222, 1.77, 7.412], [7.962, 4.813, 11.949], [7.093, 0.568, 11.464], [6.402, 4.483, 11.603], [7.6, 8.695, 7.391], [8.951, 0.33, 9.476], [2.43, 9.941, 7.015], [9.444, 5.19, 11.376], [8.178, 0.222, 18.136], [9.433, 4.893, 16.341], [8.029, 2.826, 18.091], [6.284, 8.978, 23.885], [6.277, 3.987, 18.257], [6.238, 7.994, 19.975], [2.785, 8.98, 23.887], [1.397, 2.724, 17.756], [8.603, 6.257, 14.442], [9.7, 9.376, 18.171], [9.934, 2.648, 19.741], [4.53, 6.575, 21.882], [2.677, 7.864, 19.641], [10.004, 7.888, 19.411], [4.528, 2.577, 23.458], [9.782, 6.539, 23.843], [1.032, 9.299, 22.073], [2.782, 3.725, 23.896], [0.914, 5.201, 18.358], [6.28, 1.284, 23.829], [6.244, 0.216, 16.51], [2.782, 10.414, 22.353], [1.024, 1.329, 21.874], [6.284, 10.415, 22.356], [4.528, 1.324, 21.873], [4.502, 0.288, 18.426], [9.783, 10.419, 22.359], [9.784, 8.982, 23.891], [9.695, 5.528, 20.307], [4.533, 9.297, 22.067], [8.032, 1.328, 21.877], [4.534, 7.831, 23.463], [1.065, 1.397, 19.721], [8.107, 1.536, 19.759], [1.03, 2.577, 23.463], [2.787, 4.296, 18.325], [6.277, 3.726, 23.886], [0.982, 6.56, 19.813], [7.948, 6.702, 19.752], [7.83, 1.628, 16.092], [8.035, 7.831, 23.464], [6.321, 5.438, 20.259], [6.28, 5.165, 22.362], [2.781, 5.166, 22.369], [4.575, 6.848, 19.784], [3.04, 5.142, 16.531], [1.033, 7.833, 23.468], [9.78, 1.286, 23.834], [4.705, 5.455, 18.336], [2.761, 0.138, 20.205], [3.306, 10.219, 16.35], [9.782, 5.169, 22.37], [8.035, 6.577, 21.881], [2.871, 9.399, 18.263], [9.748, 0.144, 20.199], [6.447, 0.155, 20.147], [8.033, 4.051, 22.076], [8.036, 9.3, 22.071], [2.82, 5.402, 20.18], [2.782, 6.538, 23.84], [7.83, 8.09, 18.07], [2.778, 1.284, 23.824], [1.031, 4.052, 22.081], [6.285, 6.535, 23.834], [2.306, 8.879, 15.2], [9.55, 8.513, 16.316], [4.528, 4.048, 22.071], [8.03, 2.579, 23.463], [9.78, 3.728, 23.896], [4.382, 1.69, 19.869], [6.251, 6.277, 16.112], [1.028, 6.58, 21.886], [9.824, 2.051, 16.591], [6.325, 9.518, 18.403], [9.344, 4.328, 14.378], [1.004, 10.383, 18.236], [2.646, 2.707, 19.982], [1.237, 2.047, 15.728], [0.966, 0.17, 15.091], [4.661, 8.15, 17.944], [2.04, 8.041, 16.945], [6.235, 2.692, 19.831], [9.853, 9.526, 14.569], [0.607, 3.456, 14.541], [4.318, 2.875, 18.122], [4.576, 1.443, 16.57], [7.856, 5.429, 18.184], [3.178, 2.2, 15.429], [4.326, 1.126, 11.461], [4.31, 6.636, 16.375], [0.757, 8.378, 13.914], [8.036, 2.96, 14.601], [3.814, 7.722, 14.793], [8.199, 6.607, 16.315], [9.934, 3.721, 17.933], [6.147, 2.864, 16.48]]}, "structure_after_r2SCAN": {"cell_angstrom": [10.5, 10.5, 29.0], "elements": "Si O O Si O O Si O O O O O O O O O O O Si Si O Si O O O O Si Si O O Si O O Si Si O Si O Si Si O O O O Si Si O O O O O O O Si Si O O O Si Si Si O O Si O O O Si O O O Si O O O O Hf O O O O Hf O O O O Hf O O O O O O Hf O Hf O O Hf O O O O Hf Hf Hf Hf Hf O Hf Hf Hf Hf O Hf Hf Hf O Hf O O O O Hf O Hf O O O O O O O O O O Hf O O Hf O Hf O O O Zr Zr O O Sn O O O O Sn O O Zr O O O Zr O O O Zr Zr O", "tags": "001001101000110110010000100110111011001001111000011011011100100101110101111211211112112222121222212212221121211121221122111221112212122211222112111111111111111111111111", "positions_angstrom": [[9.808, 4.388, 5.9], [6.827, 3.411, 7.694], [9.648, 6.678, 11.98], [0.954, 9.727, 6.347], [6.502, 7.398, 5.351], [4.892, 6.716, 9.768], [3.001, 4.513, 9.065], [2.878, 5.903, 8.256], [8.611, 7.597, 9.675], [0.759, 0.532, 5.362], [5.803, 4.938, 5.903], [9.678, 7.114, 7.355], [5.363, 5.565, 12.093], [6.069, 2.92, 12.068], [9.866, 4.404, 7.514], [3.032, 8.348, 9.108], [9.7, 1.25, 11.825], [4.779, 7.23, 7.188], [6.358, 0.833, 6.335], [8.685, 0.214, 11.068], [8.28, 4.0, 5.506], [10.03, 7.358, 5.792], [0.396, 3.266, 5.407], [7.738, 0.859, 7.234], [6.327, 4.459, 9.972], [0.888, 8.255, 5.666], [6.811, 3.658, 6.097], [9.694, 7.872, 10.866], [2.392, 9.868, 11.146], [4.859, 0.7, 7.051], [10.473, 4.055, 8.956], [3.145, 7.321, 11.559], [8.899, -0.938, 14.724], [3.263, 0.778, 7.486], [5.817, 3.362, 8.925], [3.276, 4.841, 10.641], [3.914, 7.117, 8.531], [10.159, 9.804, 7.369], [5.881, 1.554, 11.196], [6.037, 6.415, 6.546], [4.265, 3.652, 8.512], [10.412, 3.788, 12.154], [5.955, 1.912, 9.613], [1.574, 3.834, 8.852], [4.183, 6.123, 11.123], [0.844, 1.93, 6.212], [7.196, 6.24, 7.705], [6.655, 10.052, 5.354], [10.175, 5.834, 5.225], [1.751, 1.906, 11.158], [9.966, 5.196, 10.004], [2.39, 1.992, 6.775], [0.741, 8.003, 10.395], [2.918, 0.835, 10.707], [7.415, 8.677, 5.748], [9.156, 9.236, 11.56], [10.051, 2.73, 9.8], [3.134, 0.926, 9.098], [9.21, 0.554, 7.881], [8.287, 7.394, 8.123], [0.2, 2.378, 11.247], [6.299, 2.237, 5.49], [8.869, 8.301, 5.104], [2.312, 8.362, 10.581], [10.222, 1.77, 7.412], [7.977, 4.708, 11.899], [7.124, 0.52, 11.45], [6.429, 4.43, 11.584], [7.6, 8.695, 7.391], [8.947, 0.306, 9.46], [2.43, 9.941, 7.015], [9.501, 5.108, 11.582], [8.721, -0.955, 18.112], [9.993, 3.767, 16.389], [8.576, 1.666, 18.128], [6.814, 7.628, 23.867], [6.798, 2.754, 18.316], [6.764, 6.679, 19.977], [3.316, 7.631, 23.869], [1.968, 1.536, 17.643], [9.191, 5.132, 14.423], [10.205, 8.151, 18.281], [10.499, 1.319, 19.694], [5.061, 5.226, 21.864], [3.189, 6.562, 19.587], [10.531, 6.58, 19.439], [5.059, 1.228, 23.441], [10.312, 5.189, 23.826], [1.562, 7.95, 22.055], [3.312, 2.376, 23.878], [1.48, 3.975, 18.315], [6.81, -0.065, 23.811], [6.767, -0.983, 16.514], [3.313, 9.065, 22.335], [1.555, -0.02, 21.856], [6.814, 9.066, 22.338], [5.058, -0.025, 21.855], [5.023, -0.938, 18.414], [10.314, 9.07, 22.341], [10.314, 7.633, 23.873], [10.215, 4.169, 20.246], [5.064, 7.948, 22.05], [8.563, -0.021, 21.859], [5.064, 6.482, 23.445], [1.608, 0.086, 19.736], [8.628, 0.294, 19.751], [1.56, 1.228, 23.446], [3.344, 3.074, 18.232], [6.807, 2.376, 23.868], [1.516, 5.266, 19.813], [8.473, 5.432, 19.737], [8.361, 0.491, 16.095], [8.565, 6.482, 23.446], [6.848, 4.095, 20.232], [6.811, 3.816, 22.344], [3.311, 3.817, 22.351], [5.096, 5.57, 19.774], [3.599, 3.913, 16.456], [1.563, 6.484, 23.45], [10.311, -0.063, 23.816], [5.242, 4.256, 18.266], [3.303, -1.188, 20.192], [3.814, 9.011, 16.354], [10.313, 3.819, 22.352], [8.566, 5.228, 21.863], [3.418, 8.147, 18.243], [10.262, -1.189, 20.183], [6.991, -1.156, 20.131], [8.563, 2.702, 22.058], [8.567, 7.951, 22.053], [3.369, 4.095, 20.155], [3.313, 5.189, 23.822], [8.393, 6.911, 18.125], [3.308, -0.066, 23.806], [1.562, 2.703, 22.063], [6.816, 5.186, 23.816], [2.832, 7.693, 15.161], [10.085, 7.346, 16.364], [5.058, 2.699, 22.053], [8.561, 1.23, 23.445], [10.31, 2.379, 23.878], [4.897, 0.422, 19.876], [6.774, 5.359, 16.032], [1.559, 5.23, 21.868], [10.363, 0.956, 16.515], [6.846, 8.287, 18.38], [9.901, 3.198, 14.437], [1.533, 9.106, 18.222], [3.14, 1.39, 19.964], [1.783, 0.916, 15.618], [1.504, -0.976, 15.049], [5.203, 6.95, 17.956], [2.69, 6.751, 16.874], [6.769, 1.38, 19.844], [10.375, 8.376, 14.652], [1.142, 2.248, 14.328], [4.857, 1.65, 18.157], [5.096, 0.231, 16.562], [8.261, 4.284, 18.108], [3.739, 0.993, 15.363], [4.361, 1.025, 11.445], [4.787, 5.494, 16.326], [1.24, 7.207, 13.952], [8.541, 1.861, 14.632], [4.304, 6.529, 14.698], [8.717, 5.492, 16.308], [10.511, 2.509, 17.941], [6.664, 1.662, 16.508]]}, "run_times": ["melt and quench of 2 cells with the learned potential PET-MAD, 64 runs (168 atoms): 4,384 to 7,392 s each on 4 vCPUs (AMD EPYC).", "r²SCAN relaxation, 128 runs (168 atoms): 112 to 1,447 s each on 16 vCPUs (AMD EPYC, Intel Xeon).", "HSE06 single point, 4 runs (168 atoms): 461 to 690 s each on 16 vCPUs (AMD EPYC, Intel Xeon)."]}